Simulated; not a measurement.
{"formula": "MoFe2", "space_group": "P6_3/mmc", "property": "surface energy and work function", "of": {"face": "(0 0 0 1)", "terminations": ["Mo, with Fe at 0.47 Å beneath it as cut", "3 Fe, with Mo at 1.48 Å beneath it as cut"]}, "method": {"name": "r²SCAN on a slab", "program": "dft", "known_error": "In our r²SCAN tests on four faces of Fe and Ni, work functions were 0.25 to 1.0 eV too low, and Fe's mean surface energy matched measurement; other magnets' are untested."}, "notes": ["The slab was started in the crystal's magnetic order, and no other was tried at the face.", "The surface stress is rough: in our test on one face of a metal, it went from 0.8 to 1.9 N/m with the mesh and the thickness.", "The moments are sizes, for each element's outermost atoms, however deep those lie. Each is within a sphere whose radius is about 0.4 of its atom's shortest bond, so a change in that bond at the face changes the value by that alone.", "The cut breaks 45.0 Mo–Fe (2.79 to 2.82 Å), 15.0 Fe–Fe (2.41 Å) and 5.0 Mo–Mo (2.96 Å) bonds per nm², for the two new faces together.", "The slab's two sides differ, so its energy and stress are their means, and any pair of numbers is in the order of the terminations.", "The slab is bare and stoichiometric. A learned potential (PET-OMat) chose its cut and starting positions, from which r²SCAN relaxed it, with its middle held. A reconstruction may have been missed, and no other thickness was tried.", "The remaining notes are on the crystal's structure and ground state.", "r²SCAN puts the magnetic metals Cr, Fe and Co too low in energy beside many of their compounds, so one that has been made can seem unstable, most of all where that element is among its competing phases.", "r²SCAN can give a metal moments that are too large, or that the real one lacks, and can choose the wrong order."], "structure": {"cell": {"a": 4.804, "c": 7.828}, "sites": [["Mo", "4f", "1/3", "2/3", 0.0607], ["Fe", "2a", 0, 0, 0], ["Fe", "6h", 0.8304, 0.6608, 0.25]], "relaxed_in": "r²SCAN", "starting_structure": "a calculated one from the Materials Project", "slab": {"atoms": 24, "thickness_A": 15.7, "surface_cell": {"a": 4.8, "b": 4.8, "gamma": 120.0}}}, "values": {"mean_surface_energy_J_per_m2": 2.74, "work_function_eV": [4.38, 4.47], "mean_tensile_surface_stress_averaged_over_directions_N_per_m": 2.4, "outer_atoms_move_out_from_slab_middle_A": [{"Mo": -0.29}, {"Fe": -0.02}], "moment_within_spheres_of_topmost_atoms_μB": [{"Fe": 3.17}, {"Fe": 2.93}], "their_moment_within_spheres_in_the_crystal_μB": [{"Fe": 2.72}, {"Fe": 2.71}]}, "ground_state": {"method": "r²SCAN", "program": "dft", "energy_above_hull_meV_per_atom": 141, "magnetic_order": "ferromagnetic"}, "notes_on_the_results": {"notes": ["Another cut of this face gives 2.94 J/m², as the mean of its two sides.", "Another cut of this face gives 2.92 J/m²."]}, "run_times": {"this_property": ["The learned potential PET-OMat, first guess at the structure, which DFT may not use (12 atoms): 14 s on 4 vCPUs (AMD EPYC).", "The learned potential PET-OMat, screening and relaxations of candidate slabs, 3 runs (at most 96 atoms): from 83 s (1 face) to 2.6 min (12 faces) on 16 vCPUs, summing to 5.5 min.", "r²SCAN relaxation in a fixed cell (36 atoms, 40 k-points, spin-polarised, cell with vacuum, 6 steps): 1.8 min on 16 vCPUs (AMD EPYC).", "r²SCAN single point, 2 runs (spin-polarised): 82 s (36 atoms, 84 k-points, cell with vacuum) and 3.3 min (24 atoms, 864 k-points) on 16 vCPUs (AMD EPYC).", "r²SCAN single point, 2 runs (12 atoms, spin-polarised): 48 s (1,296 k-points) and 2.2 min (1,344 k-points) on 4 vCPUs (Intel Xeon 6975P-C).", "r²SCAN relaxation in a fixed cell, 5 runs (spin-polarised, cell with vacuum): from 55 s (24 atoms, 64 k-points, 6 steps) to 6.1 min (72 atoms, 24 k-points, 6 steps) on 16 vCPUs (AMD EPYC), summing to 17 min.", "r²SCAN single point, 7 runs (spin-polarised): from 63 s (24 atoms, 144 k-points, cell with vacuum) to 7.1 min (72 atoms, 48 k-points, cell with vacuum) on 16 vCPUs, summing to 22 min.", "Together these used 14 vCPU-hours.", "These runs were for 6 cuts of its faces together."]}}